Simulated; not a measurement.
{"formula": "Na4GeSe4·14H2O", "space_group": "C2", "property": "relaxed structure and formation energy", "method": {"name": "r²SCAN+rVV10", "program": "dft", "known_error": "On layered crystals in our tests, it missed measured formation enthalpies by 0.08 eV per atom and volumes by 1.9% on average. Its competing phases and elements may have used any of our builds. Put on one zero, their energies agreed within 0.13 meV per atom in nine of ten, but about one magnetic run in fifty ended in another state."}, "notes": ["The hull is built from a list of measured and predicted phases of these elements, in the same method. Most of those were relaxed by a learned potential and then loosely by DFT, which in a few left the potential's cell as it was.", "The formation energy leaves out zero-point energy, which matters with so much hydrogen.", "A label such as Na1 counts that element's sites, in the structure's order.", "Our list of phases has no other structure of this formula, so none was compared.", "The gap in r²SCAN+rVV10 is typically 20 to 30% too narrow, by our tests."], "values": {"formation_energy_eV_per_atom": -1.076, "energy_above_hull_meV_per_atom": 0, "cohesive_energy_eV_per_atom": 3.52, "band_gap_eV": 2.73, "gap_is_direct": false, "least_direct_gap_eV": 2.76, "density_g_per_cm3": 2.29, "volume_Å3_per_atom": 10.41, "magnetic_order": "none", "dimensions_of_bonding": 2, "is_polar": true, "nearest_neighbours_Å": {"O–H": 0.97, "H–Se": 2.27, "Ge–Se": 2.34, "Na–O": 2.34}, "neighbours": {"Na1": "6 O at 2.34 to 2.42 Å [NaO₆ octahedron, angles 76 to 109°]", "Na2": "6 O at 2.35 to 2.45 Å [NaO₆ octahedron, angles 75 to 118°]", "Ge": "4 Se (2 at 2.34 and 2 at 2.37 Å) [GeSe₄ tetrahedron]", "O1, O3, O4, O6 and O7": "2 H at 0.97 to 0.99 Å (101 to 106° apart) and 2 Na at 2.34 to 2.45 Å (Na–O–Na 83 to 114°)", "O2 and O5": "2 H at 0.98 Å (103 to 106° apart) and 1 Na at 2.41 to 2.43 Å", "H1": "1 O at 0.97 Å, facing 1 O at 2.06 Å (O–H···O 161°)", "H2, H3, H6, H8, H9, H10, H12 and H13": "1 O at 0.98 to 0.99 Å, facing 1 Se at 2.27 to 2.47 Å (O–H···Se 163 to 171°)", "H4 and H5": "1 O at 0.98 Å, facing 1 O at 1.83 to 1.86 Å (O–H···O 162 to 169°)", "H7 and H14": "1 O at 0.97 to 0.98 Å, facing 1 Se at 2.56 to 2.66 Å (O–H···Se 137 to 156°)", "H11": "1 O at 0.97 Å, facing 1 Se at 2.84 Å (O–H···Se 145°)", "Se1": "3 H (1 at 2.34, 1 at 2.37 and 1 at 2.38 Å) (bonded to other atoms) and 1 Ge at 2.37 Å", "Se2": "3 H (1 at 2.27, 1 at 2.30 and 1 at 2.34 Å) (bonded to other atoms) and 1 Ge at 2.34 Å"}, "shortest_distances_of_other_pairs_Å": {"Na–Na": 3.2}, "lowest_mixture_of_other_formulas": [{"formula": "Na2GeSe3·8H2O", "space_group": "P2_1/c", "share_of_atoms": 0.588, "formation_energy_eV_per_atom": -1.043, "structure_is_from": "the Materials Project"}, {"formula": "Na2Se·5H2O", "space_group": "Cmcm", "share_of_atoms": 0.353, "formation_energy_eV_per_atom": -1.129, "structure_is_by_analogy": true}, {"formula": "H2O", "space_group": "R-3", "share_of_atoms": 0.059, "formation_energy_eV_per_atom": -1.067, "structure_is_from": "the Materials Project"}], "energy_above_that_mixture_meV_per_atom": -1}, "measured": ["Measured on Na4GeSe4(H2O)14 (monoclinic): density 2.173 g/cm³ (calculated from X-ray cell).", "Measured on Na4GeSe4(H2O)14 (monoclinic): density 2.15 g/cm³ (directly measured).", "Measured: volume 10.98 Å³/atom (diffraction)."], "structure": {"cell": {"a": 12.746, "b": 10.877, "c": 8.041, "beta": 107.72}, "sites": [["Na", "4c", 0.1445, 0, 0.5897], ["Na", "4c", 0.166, 0.7046, 0.3214], ["Ge", "2a", 0, 0.2848, 0], ["O", "4c", 0.0072, 0.9771, 0.3068], ["O", "4c", 0.0298, 0.7165, 0.8161], ["O", "4c", 0.141, 0.2142, 0.5533], ["O", "4c", 0.1416, 0.7853, 0.5787], ["O", "4c", 0.171, 0.849, 0.093], ["O", "4c", 0.187, 0.5084, 0.4781], ["O", "4c", 0.2227, 0.563, 0.1416], ["H", "4c", 0.0102, 0.8958, 0.2602], ["H", "4c", 0.0386, 0.0326, 0.2378], ["H", "4c", 0.0404, 0.6271, 0.8296], ["H", "4c", 0.0823, 0.753, 0.9201], ["H", "4c", 0.091, 0.7561, 0.6401], ["H", "4c", 0.1033, 0.2701, 0.6119], ["H", "4c", 0.1139, 0.2338, 0.4296], ["H", "4c", 0.1213, 0.4666, 0.4026], ["H", "4c", 0.1514, 0.9364, 0.0845], ["H", "4c", 0.1692, 0.5102, 0.06], ["H", "4c", 0.1805, 0.5014, 0.5943], ["H", "4c", 0.213, 0.759, 0.6594], ["H", "4c", 0.2347, 0.0978, 0.9306], ["H", "4c", 0.2481, 0.8494, 0.095], ["Se", "4c", 0.0484, 0.4107, 0.7946], ["Se", "4c", 0.1504, 0.1592, 0.1377]], "relaxed_in": "r²SCAN+rVV10", "before_relaxation": {"source": "a calculated one from the Materials Project", "space_group": "C2", "cell": {"a": 12.905, "b": 11.326, "c": 8.218, "beta": 108.64}, "sites": [["Na", "4c", 0.1461, 0, 0.5918], ["Na", "4c", 0.1656, 0.7027, 0.3155], ["Ge", "2a", 0, 0.2778, 0], ["O", "4c", 0.0094, 0.9806, 0.3066], ["O", "4c", 0.0358, 0.7064, 0.8047], ["O", "4c", 0.1392, 0.2151, 0.5538], ["O", "4c", 0.1493, 0.7897, 0.5794], ["O", "4c", 0.1694, 0.8489, 0.0929], ["O", "4c", 0.1888, 0.5251, 0.4888], ["O", "4c", 0.2175, 0.5577, 0.1361], ["H", "4c", 0.0175, 0.9044, 0.2568], ["H", "4c", 0.0393, 0.0389, 0.2416], ["H", "4c", 0.0483, 0.6201, 0.8174], ["H", "4c", 0.0856, 0.7434, 0.9101], ["H", "4c", 0.0984, 0.7588, 0.6371], ["H", "4c", 0.1026, 0.2683, 0.6148], ["H", "4c", 0.1069, 0.2325, 0.4308], ["H", "4c", 0.1225, 0.4768, 0.4417], ["H", "4c", 0.1485, 0.9335, 0.0848], ["H", "4c", 0.1649, 0.5029, 0.0581], ["H", "4c", 0.1991, 0.5387, 0.6108], ["H", "4c", 0.2208, 0.7605, 0.6575], ["H", "4c", 0.2381, 0.0879, 0.9339], ["H", "4c", 0.2491, 0.8517, 0.1108], ["Se", "4c", 0.0471, 0.3984, 0.7939], ["Se", "4c", 0.1496, 0.151, 0.1357]]}}, "notes_on_the_results": {"notes": ["DFT reaches this structure both by itself and after a learned potential has taken the relaxation's first steps. No distortion of lower symmetry was looked for, except any that an order of spins or orbitals brings, so the crystal may be unstable against one.", "Through its 6 O, Na1 shares a face with 1 Na, an edge with 1 Na, and a corner with 1 Na (Na–O–Na 114°). Through its 6 O, Na2 shares a face with 1 Na, and a corner with 1 Na (Na–O–Na 114°). Through its 4 Se, Ge shares no corner.", "The strongest bonds, judged by their lengths, form layers and separate GeSe₄ groups, and the shortest contact between those is O–H at 1.83 Å. That joins two of one kind of part, and not parts of different kinds. Between atoms other than H it is O–O at 2.80 Å.", "The formation energy is relative to bcc Na, diamond Ge, O₂ molecules, H₂ molecules and trigonal Se.", "The relaxed crystal is itself among the listed phases, one from the Materials Project, and the Materials Project or the COD lists a sample in its space group.", "No moments survive from a start with parallel spins.", "The band gap is indirect, from the zone-boundary point k = (1, 0, −0.5) to Γ. The least direct gap lies at Γ. Here k is in the reciprocal axes of the conventional cell."]}, "run_times": {"relaxation_and_ground_state": ["The learned potential PET-MAD, first guess at the structure, which DFT may not use (51 atoms): 33 s on 4 vCPUs (AMD EPYC).", "r²SCAN+rVV10 single point, 2 runs (51 atoms, 18 k-points, spin-polarised): 24 to 25 s each on 16 vCPUs (AMD EPYC).", "r²SCAN+rVV10 relaxation, 3 runs (51 atoms): from 18 s (12 k-points, 7 steps) to 31 s (18 k-points, 9 steps) on 16 vCPUs (AMD EPYC), summing to 78 s.", "r²SCAN+rVV10 single point with band energies, 2 runs (51 atoms, 18 k-points): 21 s (bands at 35 k-points) and 21 s (bands at 24 k-points) on 16 vCPUs (AMD EPYC).", "Together these used 47 vCPU-minutes."]}}